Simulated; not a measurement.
{"formula": "Cs2Na3H5", "space_group": "C2/m", "property": "Bader charges", "method": {"name": "r²SCAN, with Bader's analysis of the density", "program": "our DFT code", "known_error": "In our tests on over 100 crystals, our DFT code's and VASP's mean charges of an element differed by 0.01 e in the median, and by about 0.3 e at most, in perchlorates, where our DFT code's match a calculation with all the electrons."}, "notes": ["A Bader charge is not an oxidation state: in a salt it's usually smaller, and in an alloy it also counts how the atoms share the space.", "Our own script averages the atoms' charges, and gives any maximum of the density on a bond between two like atoms of a non-metal or metalloid to those atoms.", "The remaining notes are on the crystal's structure and ground state.", "The gap in r²SCAN is typically 20 to 30% too narrow, by our tests."], "values": {"mean_charges_e": {"Cs": 0.75, "Na": 0.82, "H": -0.79}, "mean_basin_volumes_Å3": {"Cs": 40.2, "Na": 10.9, "H": 20.4}}, "structure": {"cell": {"a": 13.589, "b": 3.945, "c": 9.084, "beta": 117.83}, "sites": [["Cs", "4i", 0.1859, 0, 0.7461], ["Na", "2a", 0, 0, 0], ["Na", "4i", 0.4323, 0, 0.6797], ["H", "2d", 0, 0.5, 0.5], ["H", "4i", 0.1388, 0, 0.2983], ["H", "4i", 0.4105, 0, 0.0732]], "relaxed_in": "r²SCAN", "starting_structure": "a calculated one from the Alexandria database"}, "ground_state": {"method": "r²SCAN", "program": "our DFT code", "energy_above_hull_meV_per_atom": 32, "magnetic_order": "none"}, "run_times": {"this_property": ["Our DFT code, r²SCAN single point with Bader charges (10 atoms, 200 k-points): 14 s on 4 vCPUs (Intel Xeon)."]}}